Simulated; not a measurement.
{"material": "amorphous SiO₂/largely crystalline HfO₂ with an oxide layer of 50% La and 50% Zr, at 3.6×10¹⁴ cations/cm²", "family": "thinner and thicker dipole layers between amorphous silica and largely crystalline hafnia", "design": {"dopant": "La", "codopant": "Zr", "share": 50, "cations": 4}, "added_cations_1e14_per_cm2": {"La": 1.81, "Zr": 1.81}, "method": "Learned potentials made this structure. NEP89 quenched the two films, and PET-MAD relaxed them, and then, with every mass set to 25 u, melted the middle of the stack at 5000 K, held it at 3200 K for 4.5 ps, cooled it to 1400 K in 9 ps and then to 100 K, and relaxed it. r²SCAN at 500 eV (PAW, Γ point, dipole correction) then relaxed it for up to 12 steps, towards 0.12 eV/Å. Atoms tagged 0 stayed where the potentials put them, and those tagged 2 moved as one body. The undoped stacks' and crystalline oxides' values were calculated beforehand in the DFT code, with the same PAW files. A threshold shift is the vacuum step of a blank, which is the same stack with a layer of HfO₂, less this stack's. The blank's layer has as many cations as this one. What HSE06 adds to the blank is taken from a blank with eight. No cell was tested for whether bonds still join the silica to the hafnia.", "check_against_measurements": "At this dose the method failed its check. With La, Al and Y, mean shifts from the blank were 0.165 V off, where predicting no shift gives 0.166, though the three came out in the measured order. From the stack with no layer, which wasn't the check's zero, they were 0.05 V off. The measured values were interpolated or scaled from other doses, and the other elements and quantities are unchecked at this one. Measured with La alone, in other stacks: −55 mV for each 10¹⁴/cm² (Suarez-Segovia et al., IEEE Electron Device Letters), and −0.35 V from a cap of unknown dose (Sato et al., VLSI Symposium 2008). No measured shift was compared for Zr.", "limits": "There is no silicon channel, gate metal or fixed charge, and the layer was put at the interface by hand. The potentials have no explicit long-range electrostatics. PET-MAD's energies favour large dipoles more than r²SCAN's do, so it probably exaggerates differences between layers. The slab's free faces can set its gap. The melt's height is fixed by an assumed volume for each oxide, which the added thickness mostly repeats.", "note": "This is one small glass. Its step scatters from glass to glass by 0.6 to 1.2 V, depending on the layer, so only the mean of many is a prediction. A state's shares are as the DFT code divides it among the atoms, and another division would give other shares.", "zero_of_the_shifts": "The blank only adds HfO₂ to HfO₂, which should shift nothing, yet its vacuum step lies 0.21 ± 0.05 V from that of the stack with no layer, for an unknown cause. So the zero of these shifts is unsure by about that much, and those from the blank were mostly more negative than the measured ones.", "threshold_shift_of_all_cells_V": {"mean": -0.257, "standard_error": 0.071, "cells": 127, "mean_from_the_stack_with_no_layer": -0.046}, "r2SCAN": {"vacuum_step_hafnia_less_silica_eV": -1.564, "slab_gap_eV": 4.202, "highest_filled_state_shares": {"Si": 0.0, "O": 0.94, "Hf": 0.03, "Zr": 0.01, "La": 0.02}, "lowest_empty_state_shares": {"Si": 0.0, "O": 0.37, "Hf": 0.63, "Zr": 0.0, "La": 0.0}, "threshold_shift_V": 0.553, "largest_force_left_eV_per_angstrom": 0.076, "dopants": {"La": {"effective_coordination_number": 5.05, "oxygen_bond_angstrom": 2.417, "share_of_its_oxygens_on_Si": 0.17, "share_of_its_oxygens_on_Hf": 0.83}, "Zr": {"effective_coordination_number": 5.04, "oxygen_bond_angstrom": 2.051, "share_of_its_oxygens_on_Si": 0.18, "share_of_its_oxygens_on_Hf": 0.82}}, "Si_O_Si_bridges": 46, "oxygens_on_one_Si": 4, "O_O_bonds": 0}, "structure_from_the_learned_potentials": {"cell_angstrom": [10.5, 10.5, 28.0], "elements": "Si O Si Si Si O O O O Si O O Si O O O O O Si O O Si O O Si Si O Si O Si O O O O Si O O Si O Si O O O Si Si O Si Si Si O Si O O O Si O O O O O O O O Si O O O O O Si O O Hf O Hf O O O O O O Hf O O O Hf Hf O Hf O O Hf Hf Hf O O Hf O Hf O O Hf Hf Hf O Hf O O O Hf O O Hf Hf Hf O O O O O O Hf O O Hf O O O O O O O O O O Hf O O Hf Hf O O O O Zr La O O O O O O Zr La O", "tags": "00001001110001000001110011011001110110111000011011000011100110111100100022121212221221212222211121112112212222112212212112211122222111111211111111111111111", "positions_angstrom": [[8.664, 9.329, 6.334], [10.185, 8.838, 6.273], [7.684, 6.596, 6.187], [7.259, 2.282, 8.612], [8.003, 9.689, 12.903], [2.057, 10.131, 6.255], [5.978, 1.662, 7.819], [1.197, 9.271, 13.269], [4.412, 7.164, 12.309], [2.803, 2.396, 9.154], [9.453, 3.037, 5.34], [3.985, 9.291, 7.73], [4.941, 5.082, 6.36], [10.132, 0.015, 9.508], [10.035, 4.465, 7.589], [1.264, 8.725, 8.318], [8.048, 9.364, 7.854], [1.68, 3.224, 8.386], [7.469, 8.053, 8.653], [3.668, 10.175, 12.634], [3.578, 7.429, 9.739], [2.046, 10.225, 12.305], [6.226, 5.941, 5.844], [8.746, 0.332, 5.723], [5.204, 4.354, 9.29], [3.746, 6.446, 11.054], [8.416, 2.32, 7.497], [9.199, 0.918, 10.489], [4.215, 3.101, 9.276], [5.539, 1.998, 6.273], [4.389, 0.881, 6.003], [1.917, 0.625, 15.321], [8.723, 0.104, 11.797], [7.822, 1.379, 9.809], [3.386, 0.126, 7.044], [2.266, 2.261, 10.662], [0.392, 4.924, 9.967], [2.026, 5.938, 6.207], [1.339, 1.19, 12.681], [5.108, 10.379, 11.784], [6.717, 3.708, 9.251], [6.88, 1.986, 5.35], [7.811, 8.13, 5.585], [4.512, 8.522, 9.031], [0.859, 4.606, 8.503], [1.872, 5.83, 15.336], [1.023, 2.424, 11.679], [1.22, 8.806, 6.697], [0.759, 5.31, 11.481], [4.78, 5.242, 10.584], [9.922, 4.499, 5.96], [8.8, 5.603, 5.564], [1.813, 5.718, 7.808], [5.887, 7.891, 8.512], [9.227, 7.523, 11.294], [0.898, 3.913, 12.326], [6.341, 9.607, 12.707], [4.932, 5.23, 7.963], [3.539, 5.602, 5.741], [1.903, 9.895, 10.708], [0.67, 6.278, 17.593], [0.9, 5.006, 5.444], [4.948, 9.648, 10.304], [0.73, 9.328, 9.728], [8.035, 7.756, 10.165], [9.912, 6.152, 11.896], [4.967, 3.49, 6.049], [1.839, 7.519, 5.954], [0.015, 8.184, 10.598], [8.409, 1.913, 5.926], [7.998, 6.759, 7.801], [3.024, 1.074, 8.288], [6.116, 5.061, 21.134], [7.228, 3.311, 20.844], [4.648, 10.043, 18.534], [9.949, 10.308, 20.646], [3.582, 8.264, 18.091], [7.558, 1.562, 22.658], [8.536, 8.158, 12.638], [4.749, 1.558, 22.61], [9.948, 3.304, 20.642], [3.452, 10.308, 22.233], [3.052, 3.153, 17.675], [1.98, 10.307, 20.841], [7.229, 10.313, 20.844], [9.637, 7.151, 18.574], [0.864, 1.558, 21.123], [8.748, 5.348, 18.729], [0.866, 8.558, 21.126], [2.307, 8.559, 22.656], [2.307, 1.561, 22.649], [8.704, 3.308, 22.231], [0.866, 5.057, 21.124], [8.817, 3.344, 18.748], [1.428, 3.286, 15.648], [3.783, 3.574, 13.918], [6.117, 8.562, 21.132], [5.707, 5.043, 19.027], [5.184, 6.826, 18.186], [3.173, 0.457, 17.433], [4.7, 10.311, 20.65], [2.327, 7.415, 16.648], [5.513, 2.736, 13.595], [8.703, 10.31, 22.233], [7.56, 5.059, 22.66], [1.507, 1.809, 17.139], [10.001, 1.559, 22.602], [4.75, 5.06, 22.609], [1.978, 6.808, 20.842], [6.113, 1.561, 21.133], [0.54, 8.608, 19.078], [2.222, 5.998, 11.462], [3.452, 6.807, 22.234], [3.45, 3.308, 22.233], [9.841, 10.332, 18.532], [9.947, 6.807, 20.642], [4.75, 8.558, 22.606], [8.941, 5.182, 15.54], [2.307, 5.058, 22.655], [10.19, 0.624, 16.633], [5.578, 1.472, 18.894], [8.706, 6.808, 22.234], [7.56, 8.564, 22.66], [5.139, 3.702, 16.33], [4.984, 3.29, 18.304], [10.399, 3.378, 17.585], [4.699, 6.808, 20.649], [10.002, 5.056, 22.599], [4.699, 3.308, 20.651], [1.979, 3.31, 20.838], [10.002, 8.553, 22.602], [8.469, 1.296, 18.636], [8.694, 8.76, 17.957], [5.969, 8.54, 19.038], [0.846, 1.29, 18.988], [0.219, 4.861, 16.196], [5.537, 10.055, 16.732], [7.228, 6.812, 20.849], [3.817, 10.408, 15.543], [7.021, 4.656, 15.798], [0.718, 8.522, 16.059], [3.695, 5.9, 17.093], [5.11, 1.173, 14.739], [7.247, 3.309, 17.48], [0.252, 9.974, 14.94], [5.529, 7.309, 14.164], [3.62, 8.41, 15.298], [10.088, 2.178, 10.955], [8.543, 10.12, 14.379], [7.216, 2.789, 14.726], [5.469, 1.46, 11.96], [6.059, 5.097, 14.085], [3.237, 4.251, 15.695], [7.321, 1.069, 16.307], [6.309, 6.499, 16.545]]}, "structure_after_r2SCAN": {"cell_angstrom": [10.5, 10.5, 28.0], "elements": "Si O Si Si Si O O O O Si O O Si O O O O O Si O O Si O O Si Si O Si O Si O O O O Si O O Si O Si O O O Si Si O Si Si Si O Si O O O Si O O O O O O O O Si O O O O O Si O O Hf O Hf O O O O O O Hf O O O Hf Hf O Hf O O Hf Hf Hf O O Hf O Hf O O Hf Hf Hf O Hf O O O Hf O O Hf Hf Hf O O O O O O Hf O O Hf O O O O O O O O O O Hf O O Hf Hf O O O O Zr La O O O O O O Zr La O", "tags": "00001001110001000001110011011001110110111000011011000011100110111100100022121212221221212222211121112112212222112212212112211122222111111211111111111111111", "positions_angstrom": [[8.664, 9.329, 6.334], [10.185, 8.838, 6.273], [7.684, 6.596, 6.187], [7.259, 2.282, 8.612], [7.903, 9.509, 12.798], [2.057, 10.131, 6.255], [5.978, 1.662, 7.819], [1.067, 9.05, 13.009], [4.426, 7.132, 12.256], [2.799, 2.391, 9.156], [9.453, 3.037, 5.34], [3.985, 9.291, 7.73], [4.941, 5.082, 6.36], [10.091, -0.033, 9.508], [10.035, 4.465, 7.589], [1.264, 8.725, 8.318], [8.048, 9.364, 7.854], [1.68, 3.224, 8.386], [7.469, 8.053, 8.653], [3.595, 9.984, 12.648], [3.571, 7.402, 9.702], [1.982, 10.11, 12.238], [6.226, 5.941, 5.844], [8.746, 0.332, 5.723], [5.208, 4.342, 9.278], [3.751, 6.417, 11.01], [8.416, 2.32, 7.497], [9.156, 0.855, 10.495], [4.213, 3.094, 9.288], [5.539, 1.998, 6.273], [4.389, 0.881, 6.003], [1.771, 0.092, 15.088], [8.626, -0.031, 11.737], [7.806, 1.369, 9.804], [3.386, 0.126, 7.044], [2.234, 2.219, 10.644], [0.383, 4.877, 9.97], [2.026, 5.938, 6.207], [1.34, 1.072, 12.644], [5.039, 10.215, 11.783], [6.726, 3.714, 9.227], [6.88, 1.986, 5.35], [7.811, 8.13, 5.585], [4.512, 8.522, 9.031], [0.859, 4.606, 8.503], [1.684, 5.331, 15.061], [1.014, 2.337, 11.687], [1.22, 8.806, 6.697], [0.785, 5.232, 11.483], [4.807, 5.235, 10.561], [9.922, 4.499, 5.96], [8.8, 5.603, 5.564], [1.813, 5.718, 7.808], [5.887, 7.891, 8.512], [9.252, 7.427, 11.242], [0.885, 3.832, 12.322], [6.264, 9.413, 12.642], [4.932, 5.23, 7.963], [3.539, 5.602, 5.741], [1.911, 9.873, 10.629], [0.554, 5.676, 17.354], [0.9, 5.006, 5.444], [4.902, 9.596, 10.282], [0.706, 9.298, 9.71], [8.037, 7.715, 10.15], [9.946, 6.088, 11.889], [4.967, 3.49, 6.049], [1.839, 7.519, 5.954], [0.018, 8.104, 10.531], [8.409, 1.913, 5.926], [7.998, 6.759, 7.801], [3.024, 1.074, 8.288], [5.982, 4.439, 20.809], [7.094, 2.689, 20.518], [4.515, 9.447, 18.196], [9.815, 9.687, 20.321], [3.392, 7.708, 17.869], [7.424, 0.94, 22.332], [8.527, 8.014, 12.584], [4.615, 0.937, 22.284], [9.814, 2.682, 20.316], [3.318, 9.686, 21.907], [2.934, 2.617, 17.38], [1.845, 9.686, 20.515], [7.095, 9.691, 20.519], [9.486, 6.561, 18.246], [0.73, 0.936, 20.798], [8.581, 4.756, 18.408], [0.732, 7.936, 20.8], [2.173, 7.938, 22.33], [2.173, 0.939, 22.324], [8.57, 2.687, 21.905], [0.732, 4.435, 20.799], [8.7, 2.747, 18.476], [1.297, 2.752, 15.357], [3.637, 3.27, 13.639], [5.983, 7.941, 20.807], [5.526, 4.44, 18.729], [4.976, 6.247, 17.977], [3.083, -0.066, 17.128], [4.566, 9.689, 20.324], [2.161, 6.908, 16.371], [5.424, 2.46, 13.577], [8.569, 9.689, 21.907], [7.426, 4.438, 22.334], [1.392, 1.278, 16.851], [9.867, 0.938, 22.277], [4.616, 4.438, 22.283], [1.844, 6.186, 20.516], [5.979, 0.94, 20.808], [0.406, 8.001, 18.752], [2.25, 5.908, 11.427], [3.318, 6.186, 21.908], [3.316, 2.686, 21.907], [9.724, 9.736, 18.225], [9.812, 6.186, 20.317], [4.616, 7.936, 22.28], [8.83, 4.779, 15.315], [2.173, 4.436, 22.329], [10.087, 0.093, 16.388], [5.46, 0.854, 18.544], [8.572, 6.187, 21.908], [7.426, 7.943, 22.334], [5.011, 3.213, 16.007], [4.866, 2.693, 17.981], [10.262, 2.817, 17.297], [4.565, 6.187, 20.324], [9.868, 4.435, 22.274], [4.565, 2.687, 20.325], [1.845, 2.688, 20.512], [9.868, 7.932, 22.276], [8.347, 0.716, 18.357], [8.559, 8.194, 17.642], [5.833, 7.944, 18.729], [0.732, 0.703, 18.696], [0.091, 4.321, 15.92], [5.382, 9.39, 16.368], [7.094, 6.19, 20.524], [3.688, 9.924, 15.216], [6.968, 4.168, 15.676], [0.503, 7.939, 15.772], [3.551, 5.404, 16.768], [4.972, 0.832, 14.656], [7.061, 2.752, 17.284], [0.075, 9.461, 14.725], [5.508, 6.885, 14.149], [3.435, 7.901, 15.06], [10.049, 2.085, 11.019], [8.412, 9.86, 14.292], [7.196, 2.356, 14.604], [5.41, 1.278, 11.909], [6.013, 4.652, 13.95], [3.073, 3.776, 15.431], [7.145, 0.544, 16.113], [6.197, 5.989, 16.392]]}, "run_times": ["melt and quench of 2 cells with the learned potential PET-MAD, 64 runs (155 atoms): 3,767 to 5,596 s each on 4 vCPUs (AMD EPYC, Intel Xeon).", "r²SCAN relaxation, 128 runs (155 atoms): 109 to 782 s each on 16 vCPUs (AMD EPYC, Intel Xeon).", "HSE06 single point, 3 runs (155 atoms): 532 to 714 s each on 16 vCPUs (AMD EPYC, Intel Xeon)."]}